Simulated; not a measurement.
{"formula": "Y2Ir3Cu", "space_group": "R-3m", "property": "Mössbauer parameters", "of": {"nucleus": "193Ir"}, "method": {"name": "r²SCAN", "program": "dft", "known_error": "These runs use's own PAW data, which differ from the ground state's."}, "notes": ["Spin–orbit coupling is left out, which can move the gradients at and beside Ir. In our tests it moved some heavy elements' by next to nothing, and Bi's in Bi₂Se₃ by over half."], "values": {"sites": {"Ir": {"isomer_shift_mm_per_s": 1.0, "quadrupole_splitting_mm_per_s": -3.97, "Vzz_1e21_V_per_m2": -23.8, "asymmetry": 0.71, "Vzz_axis": "at 44° to its shortest bond (to Cu)"}}}, "structure": {"cell": {"a": 5.405, "c": 12.353}, "sites": [["Y", "6c", 0, 0, 0.3741], ["Ir", "9d", 0.5, 0, 0.5], ["Cu", "3a", 0, 0, 0]], "relaxed_in": "r²SCAN", "starting_structure": "a calculated one from the Alexandria database"}, "ground_state": {"method": "r²SCAN", "program": "dft", "energy_above_hull_meV_per_atom": 18, "magnetic_order": "none"}, "notes_on_the_results": {"notes": ["The parameters are for atoms at rest. Velocities are for the γ ray of 73 keV. The splitting has the sign of eQVzz, for the ground level's tabulated quadrupole moment Q of +751 mb (Stone, IAEA, INDC(NDS)-0833, 2021).", "By Löwdin's projections in the DFT code, Ir's d orbitals hold 8.08 electrons, and dxy + dx²−y² − (dxz + dyz)/2 − dz² is +0.22, with z along the axis of Vzz. These counts move charge from anions to cations, so they compare only between sites with like neighbours, and to about 0.03 electron. A positive imbalance makes Vzz more positive, but uneven p orbitals, which aren't counted, often outweigh it.", "The isomer shift is against Ir metal, from the density at the nucleus by a straight line that is fitted to the measured shifts of 7 sites. So few sites make the known error itself unsure, and five of them are complex ions, which we calculated in salts of our own choice."]}, "run_times": {"this_property": ["r²SCAN single point with electric field gradients (6 atoms, 16×16×16 k-mesh): 52 s on 4 vCPUs (Intel Xeon).", "r²SCAN single point with electric field gradients on a coarser k-mesh as a check (6 atoms, 13×13×13 k-mesh): 67 s on 4 vCPUs (Intel Xeon).", "r²SCAN single point (6 atoms, 1,024 k-points): 17 s on 4 vCPUs (AMD EPYC).", "Together these used 9.1 vCPU-minutes."]}}